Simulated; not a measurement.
{"formula": "BiCdS2Br", "space_group": "C2/m", "property": "point defect", "of": {"defect": "interstitial H"}, "method": {"name": "HSE06 supercell at one k-point, with the atoms held where r²SCAN left them after a search in PBEsol, and corrected for its size", "program": "VASP 6.6.1, with our DFT code for the band gap and the permittivities, and pydefect 0.10.1 for the correction"}, "notes": ["Charges from +1 to −1 were calculated, in a supercell of 50 atoms whose images lie 9.7 Å apart. There, at one mean-value k-point, away from Γ, VASP relaxed eleven defect structures with PBEsol, and then, with r²SCAN, the best at each charge that the defect held. A relaxation stops, often at its first step in the second functional, once it is predicted to gain under 4 meV more in the first or 8 meV in the second, and that gain is counted. One that runs out of steps may have up to 50 meV left. The size correction (after Kumagai and Oba) uses a static permittivity of 15 to 53 by axis.", "Only its likeliest places were calculated, so a lower one may have been missed. Only the nearest neighbours are listed, so longer bonds may be left out.", "In such a compound of Bi, HSE06's gap may be too wide as well as too narrow, and the levels' depths err with it.", "The remaining notes are on the crystal's structure and ground state.", "Without spin–orbit coupling, the gap in r²SCAN of a compound of Pb, Bi or Po can be far wider than the real one, as it is in PbTe and Bi₂Te₃.", "With spin–orbit coupling a gap in r²SCAN is usually too narrow, so it needn't be nearer the real one than the gap without."], "values": {"host_band_gap_eV": 2.58, "stable_charges": [1, -1], "further_charges_may_be_stable": true, "transition_levels": [{"charges": "+1/-1", "above_valence_band_eV": 2.17, "below_conduction_band_eV": 0.41}]}, "structure": {"cell": {"a": 13.073, "b": 4.03, "c": 9.656, "beta": 91.58}, "sites": [["Bi", "4i", 0.283, 0, 0.1941], ["Cd", "2a", 0, 0, 0], ["Cd", "2c", 0, 0, 0.5], ["S", "4i", 0.0812, 0, 0.7564], ["S", "4i", 0.3563, 0, 0.9464], ["Br", "4i", 0.3625, 0, 0.57]], "relaxed_in": "r²SCAN", "starting_structure": "a measured one from the Crystallography Open Database"}, "ground_state": {"method": "r²SCAN", "program": "our DFT code", "energy_above_hull_meV_per_atom": 0, "magnetic_order": "none"}, "notes_on_the_results": {"notes": ["VASP then ran HSE06 on four of the defect's structures and on the perfect cell, with the atoms held. Those are the states that were stable in r²SCAN or might become so, and the hybrid hasn't tested any other charge. The valence-band top is the perfect cell's highest level, moved by r²SCAN's step from its k-point to the true top, and the gap of 2.6 eV is HSE06's by our DFT code. These values leave out spin–orbit coupling, which narrows the ground state's gap by 0.43 eV.", "As the Fermi level rises through the gap, the defect's charge goes from +1 to −1. (+1/−1) lies 2.17 eV above the valence-band top and 0.41 eV below the conduction-band bottom. It takes more than one electron at once, but there the charge 0 lies 0.09 eV higher, so near that a negative U isn't shown.", "Counting from the valence-band top, the study from r²SCAN's energies, in the same gap, has (+1/−1) at 2.18 eV.", "At a charge of +1, it has 1 S at 1.36 Å. At a charge of −1, it has 1 S at 1.37 Å, and one S atom has moved 0.9 Å towards it.", "In r²SCAN the lowest state at a charge of −1 came from the proton's own structure, and lies 0.19 eV below the best from the other starting structures. From +1 to that state the H stays bonded to S, and one Bi–S bond lengthens from 2.61 to 3.28 Å."], "on_the_method": {"known_error": "This sort of defect wasn't checked systematically, but donors' levels deeper than 0.1 eV were 0.3 eV from measured ones on average, and anion vacancies' 0.5 eV."}}, "run_times": {"this_property": ["Our DFT code, r²SCAN single point, 2 runs (10 atoms): 8 s (40 k-points) and 15 s (162 k-points) on 4 vCPUs (AMD EPYC).", "Our DFT code, HSE06 single point with band energies (10 atoms, 48 k-points, bands at 1 k-point): 42 s on 16 vCPUs (AMD EPYC).", "Our DFT code, r²SCAN single point with band energies (10 atoms, 96 k-points, bands at 4 k-points): 19 s on 4 vCPUs (Intel Xeon).", "Our DFT code, r²SCAN DFPT Γ-point phonons, permittivity and Born charges with their ground state (10 atoms, 60 k-points, further k-points of its own for the field's response): 53 s on 16 vCPUs (AMD EPYC).", "pydefect, finite-size charge corrections, 15 runs: 2 to 4 s each on 4 vCPUs, summing to 37 s.", "Its runs, timed or not, include those on the perfect crystal, and the semilocal search for the defect's structures."]}}